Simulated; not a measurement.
{"formula": "FeSO3·3H2O", "space_group": "P2_1/c", "property": "band gap", "method": {"name": "HSE06, without phonons or spin–orbit coupling", "program": "dft", "known_error": "In our tests on 44 magnetic insulators of 3d metals, HSE06 missed the measured gap, mostly an edge of absorption, by 0.7 eV on average, and was usually too wide."}, "notes": ["Excitations within a partly filled d shell can absorb light far below this gap.", "Coordinates of k are in the reciprocal axes of the conventional cell.", "The remaining notes are on the crystal's structure and ground state.", "r²SCAN+U+rVV10 can choose the wrong magnetic order, or give one to a crystal that really has none."], "values": {"band_gap_eV": 4.19, "gap_type": "indirect, but nearly direct", "valence_top_at": "zone-boundary point k = (0.5, 0, 0)", "conduction_bottom_at": "zone-boundary point k = (0, 0.5, 0.5)", "least_direct_gap_eV": 4.21, "least_direct_gap_at": "Γ", "sizes_of_the_largest_moments_within_atomic_spheres_μB": {"Fe": 3.47}}, "structure": {"cell": {"a": 7.226, "b": 7.898, "c": 9.065, "beta": 104.44}, "sites": [["Fe", "4e", 0.1602, 0.1439, 0.4799], ["H", "4e", 0.1462, 0.0665, 0.1196], ["H", "4e", 0.2423, -0.001, 0.9904], ["H", "4e", 0.3233, 0.5129, 0.2585], ["H", "4e", 0.3874, 0.1772, 0.7574], ["H", "4e", 0.4864, 0.0724, 0.3669], ["H", "4e", 0.4757, 0.7275, 0.0184], ["S", "4e", 0.1539, 0.7084, 0.8105], ["O", "4e", 0.0184, 0.1797, 0.2567], ["O", "4e", 0.1032, 0.6222, 0.9492], ["O", "4e", 0.2117, 0.1003, 0.0428], ["O", "4e", 0.3121, 0.6654, 0.3849], ["O", "4e", 0.3528, 0.077, 0.6911], ["O", "4e", 0.4253, 0.1707, 0.4008]], "relaxed_in": "r²SCAN+U+rVV10 (U = 2.5 eV on Fe)", "starting_structure": "a calculated one from the Materials Project"}, "ground_state": {"method": "r²SCAN+U+rVV10", "program": "dft", "energy_above_hull_meV_per_atom": 33, "band_gap_eV": 3.51, "magnetic_order": "antiferromagnetic"}, "notes_on_the_results": {"notes": ["The remaining notes are on the crystal's structure and ground state.", "Two compounds that might be among its lowest competing phases, Fe₇S₈ (from the Materials Project, space group C2/c, with 30 atoms in its primitive cell) and Fe₇S₈ (from the Materials Project, space group P3_121, with 45 atoms in its primitive cell), went uncalculated, so the energy above the hull may be too low."]}, "run_times": {"this_property": ["HSE06 single point with band energies (56 atoms, 12 k-points, bands at 4 k-points, spin-polarised): 11 min on 16 vCPUs (AMD EPYC)."]}}